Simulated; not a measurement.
{"formula": "Ba13Bi11O36", "space_group": "P-1", "property": "surface energy and work function", "of": {"face": "(2 1 2)", "terminations": ["Ba4O3 (out of Ba12O10), with O at 0.26 Å beneath it as cut", "Ba8O7 (out of Ba12O10), with O at 0.25 Å beneath it as cut"]}, "method": {"name": "r²SCAN on a slab", "program": "dft", "known_error": "In our r²SCAN tests, work functions were 0.2 eV too low on average and up to 0.7 (37 faces of 16 crystals), and five elements' mean surface energies within 21% of measurement; compounds' are untested."}, "notes": ["The surface stress is rough: in our test on one face of a metal, it went from 0.8 to 1.9 N/m with the mesh and the thickness.", "The cut isn't flat, but goes round some atoms.", "The slab's two sides differ, so its energy and stress are their means, and any pair of numbers is in the order of the terminations.", "The slab is bare and stoichiometric. A learned potential (PET-OMat) chose its cut and starting positions, from which r²SCAN relaxed it, with its middle held. A reconstruction may have been missed, and no other thickness was tried.", "The values leave out spin–orbit coupling."], "caution": "The crystal's structure or ground state is in some doubt; see the notes after the results.", "values": {"mean_surface_energy_J_per_m2": 0.66, "work_function_eV": [3.84, 2.69], "mean_tensile_surface_stress_averaged_over_directions_N_per_m": 0.0, "outer_atoms_move_out_from_slab_middle_A": [{"O": {"least": -0.33, "greatest": -0.14}, "Ba": {"least": -0.53, "greatest": -0.33}}, {"Ba": {"least": -0.47, "greatest": -0.26}, "O": {"least": -0.31, "greatest": -0.07}}]}, "structure": {"cell": {"a": 10.69, "b": 10.795, "c": 10.73, "alpha": 59.56, "beta": 70.15, "gamma": 80.05}, "sites": [["Ba", "1a", 0, 0, 0], ["Ba", "2i", 0.1238, 0.6632, 0.2953], ["Ba", "2i", 0.1256, 0.337, 0.9496], ["Ba", "2i", 0.1228, 0.9909, 0.6239], ["Ba", "2i", 0.3727, 0.6668, 0.5449], ["Ba", "2i", 0.3785, 0.3375, 0.2068], ["Ba", "2i", 0.3777, 0.0047, 0.8738], ["Bi", "1f", 0.5, 0, 0.5], ["Bi", "2i", 0.0049, 0.3345, 0.3315], ["Bi", "2i", 0.2537, 0.0024, 0.2509], ["Bi", "2i", 0.2534, 0.3358, 0.576], ["Bi", "2i", 0.2502, 0.6615, 0.919], ["Bi", "2i", 0.4989, 0.6693, 0.1648], ["O", "2i", 0.1115, 0.4738, 0.646], ["O", "2i", 0.1443, 0.6831, 0.7704], ["O", "2i", 0.1259, 0.8246, 0.4285], ["O", "2i", 0.137, 0.4699, 0.0968], ["O", "2i", 0.1512, 0.3713, 0.4194], ["O", "2i", 0.1169, 0.1392, 0.3255], ["O", "2i", 0.1383, 0.1582, 0.7362], ["O", "2i", 0.1089, 0.7769, 0.0011], ["O", "2i", 0.1617, 0.0426, 0.0954], ["O", "2i", 0.3885, 0.5284, 0.8457], ["O", "2i", 0.363, 0.8515, 0.7399], ["O", "2i", 0.3704, 0.5205, 0.4021], ["O", "2i", 0.3538, 0.3099, 0.7306], ["O", "2i", 0.3893, 0.8597, 0.1847], ["O", "2i", 0.3542, 0.9693, 0.4053], ["O", "2i", 0.3571, 0.6361, 0.0673], ["O", "2i", 0.3982, 0.206, 0.5003], ["O", "2i", 0.3883, 0.175, 0.0792]], "relaxed_in": "r²SCAN", "starting_structure": "a calculated one from the Materials Project", "slab": {"atoms": 180, "thickness_A": 13.1, "surface_cell": {"a": 12.31, "b": 18.62, "gamma": 90.3}}}, "ground_state": {"method": "r²SCAN", "program": "dft", "energy_above_hull_meV_per_atom": 2, "magnetic_order": "none"}, "notes_on_the_results": {"notes": ["The cut breaks 17.5 Ba–O (2.49 to 3.35 Å) and 4.4 Bi–O (2.14 to 2.27 Å) bonds per nm², besides 6.1 Ba–O (3.40 to 3.62 Å) contacts, for the two new faces together.", "Another cut of this face gives 0.77 J/m², as the mean of its two sides.", "The remaining notes are on the crystal's structure and ground state.", "The ground state's Fermi level lies about 0.2 eV below a gap of about 0.7 eV, with 1 hole between them for every 60 atoms.", "By the formula's charges, its Bi has a partly filled s shell, so in the real crystal those ions may split into two valences and open a gap. In our tests BaBiO₃, SrBiO₃ and BiO₂ were metals with one Bi site, but had gaps in lower forms with two."]}, "run_times": {"this_property": ["The learned potential PET-OMat, first guess at the structure, which DFT may not use (60 atoms): 19 s on 4 vCPUs (AMD EPYC).", "The learned potential PET-OMat, screening and relaxations of candidate slabs, 8 runs: from 7 s (at most 112 atoms) to 13 min (at most 200 atoms, 17 faces) on 16 vCPUs, summing to 21 min.", "r²SCAN relaxation in a fixed cell, 5 runs (cell with vacuum): from 4.6 min (120 atoms, 16 k-points, 8 steps) to 26 min (180 atoms, 9 k-points, 9 steps) on 16 vCPUs, summing to 69 min.", "r²SCAN single point, 7 runs: from 2.3 min (60 atoms, 252 k-points) to 16 min (180 atoms, 15 k-points, cell with vacuum) on 16 vCPUs, summing to 65 min.", "r²SCAN single point (60 atoms, 240 k-points): 9 s on one H100 GPU.", "Together these used 41 vCPU-hours and 9 s of an H100.", "These runs were for 5 cuts of its faces together."]}}